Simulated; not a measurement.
{"formula": "Sc5Si4", "space_group": "Pnma", "property": "Bader charges", "method": {"name": "r²SCAN, with Bader's analysis of the density", "program": "our DFT code", "known_error": "In our tests on over 100 crystals, our DFT code's and VASP's mean charges of an element differed by 0.01 e in the median, and by about 0.3 e at most, in perchlorates, where our DFT code's match a calculation with all the electrons."}, "notes": ["Sites are numbered by element in the order of the structure's list, and are given only where an element's atoms differ by 0.05 e or more.", "A Bader charge is not an oxidation state: in a salt it's usually smaller, and in an alloy it also counts how the atoms share the space.", "Our own script averages the atoms' charges, and gives any maximum of the density on a bond between two like atoms of a non-metal or metalloid to those atoms.", "Electrons between the atoms, as in an electride, count as an atom's unless the density has a maximum there."], "caution": "The crystal's structure or ground state is in some doubt; see the notes after the results.", "structure": {"cell": {"a": 6.923, "b": 13.661, "c": 7.217}, "sites": [["Sc", "4c", 0.1546, 0.25, -0.0064], ["Sc", "8d", -0.0177, 0.0972, 0.6818], ["Sc", "8d", 0.1746, 0.625, 0.8235], ["Si", "4c", 0.0259, 0.25, 0.3957], ["Si", "4c", 0.2778, 0.25, 0.6338], ["Si", "8d", 0.1568, 0.0395, 0.0305]], "relaxed_in": "r²SCAN", "starting_structure": "a calculated one from the Materials Project"}, "values": {"mean_charges_e": {"Sc": 1.47, "Si": -1.84}, "charges_of_unlike_sites_e": {"Sc1": 1.44, "Sc2": 1.51, "Sc3": 1.45, "Si1": -1.92, "Si2": -1.79, "Si3": -1.83}, "mean_basin_volumes_Å3": {"Sc": 11.9, "Si": 27.8}}, "ground_state": {"method": "r²SCAN", "program": "our DFT code", "energy_above_hull_meV_per_atom": 21, "magnetic_order": "ferromagnetic", "kind_of_order_is_decided_in_this_method": false}, "notes_on_the_results": {"notes": ["The remaining notes are on the crystal's structure and ground state.", "The magnetic order is undecided, since the lowest states are too close to rank with confidence. DFT often gives a metal weak moments that the real one lacks, so this one's may not be real."]}, "run_times": {"this_property": ["Our DFT code, r²SCAN single point with Bader charges (36 atoms, 144 k-points, spin-polarised): 95 s on 16 vCPUs (AMD EPYC)."]}}